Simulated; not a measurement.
{"formula": "Cs2Sn2O3", "space_group": "Pnma", "property": "Mössbauer parameters", "of": {"nucleus": "119Sn"}, "method": {"name": "r²SCAN+rVV10", "program": "dft", "known_error": "In our tests its isomer shifts missed 27 measured ones by 0.12 mm/s on average, and its splittings were typically a quarter off, and too large for tin(II)."}, "notes": ["The parameters are for atoms at rest. Velocities are for the γ ray of 23.87 keV. The splitting has the sign of eQVzz, for the excited level's tabulated quadrupole moment Q of −132 mb (Stone, IAEA, INDC(NDS)-0833, 2021). A site's number counts its element's sites in the structure's order.", "The isomer shift is against CaSnO₃ or SnO₂, from the density at the nucleus by a straight line that is fitted to the measured shifts of 27 sites. How well it ranks similar crystals hasn't been tested.", "Spin–orbit coupling is left out, which can move the gradients at and beside Sn. In our tests it moved some heavy elements' by next to nothing, and Bi's in Bi₂Se₃ by over half.", "The remaining notes are on the crystal's structure and ground state.", "The gap in r²SCAN+rVV10 is typically 20 to 30% too narrow, by our tests."], "values": {"sites": {"Sn1": {"isomer_shift_mm_per_s": 2.01, "quadrupole_splitting_mm_per_s": 1.84, "Vzz_1e21_V_per_m2": -22.2, "asymmetry": 0.12, "Vzz_axis": "at 59° to its shortest bond (to O)"}, "Sn2": {"isomer_shift_mm_per_s": 2.16, "quadrupole_splitting_mm_per_s": 2.01, "Vzz_1e21_V_per_m2": -24.2, "asymmetry": 0.07, "Vzz_axis": "at 52° to its shortest bond (to O)"}}, "mean_isomer_shift_mm_per_s": 2.08}, "structure": {"cell": {"a": 13.623, "b": 6.087, "c": 8.839}, "sites": [["Cs", "4c", 0.0934, 0.25, 0.1662], ["Cs", "4c", 0.3701, 0.25, 0.9693], ["Sn", "4c", 0.1318, 0.25, 0.7221], ["Sn", "4c", 0.303, 0.25, 0.4226], ["O", "4c", 0.1587, 0.25, 0.4944], ["O", "8d", 0.2264, 0.5026, 0.7691]], "relaxed_in": "r²SCAN+rVV10", "starting_structure": "a measured one from the Crystallography Open Database"}, "ground_state": {"method": "r²SCAN+rVV10", "program": "dft", "energy_above_hull_meV_per_atom": 0, "magnetic_order": "none"}, "notes_on_the_results": {"notes": ["By Löwdin's projections, Sn1's valence shell holds 1.36 s and 1.71 p electrons, of which the p orbital along the axis of Vzz holds 0.80 electrons, and the two across it 0.46 each on average; Sn2's valence shell holds 1.40 s and 1.67 p electrons, of which the p orbital along the axis of Vzz holds 0.78 electrons, and the two across it 0.44 each on average. These counts move charge from anions to cations, so they compare only between sites with like neighbours, and to about 0.03 electron. In our tests such counts followed large changes of a gradient, but not always those of about 10%. In a few test crystals an s electron was worth about +3.6 mm/s of shift, and a p electron −0.4."]}, "run_times": {"this_property": ["r²SCAN+rVV10 single point with electric field gradients (28 atoms, 48 k-points): 19 s on 16 vCPUs (AMD EPYC).", "r²SCAN+rVV10 single point (28 atoms, 48 k-points): 30 s on 16 vCPUs (AMD EPYC).", "Together these used 13 vCPU-minutes."]}}